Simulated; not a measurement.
{"molecule": "AlH2Br", "what": "The cross section and rate for the ionisation of bromodihydridoaluminium by electrons, with its polarisability, in the gas", "formula": "H2AlBr", "about": "Each species is calculated as one molecule in vacuum, in its lowest form found. Molecules are chosen to fill series, and some have never been made.", "series": ["The ions of MH2Br, in the gas", "The ions of AlBrX2, in the gas", "The ions of AlH2X, in the gas", "The ions of AlHₙBr, in the gas", "The ions of AlH₃₋ₙBrₙ, in the gas"], "method": {"structure": "The lowest form found of the neutral, a singlet, from starts that the learned potential OrbMol-v2 proposed. It was relaxed in ωB97X-D3(BJ), in PySCF.", "cross_section": "The binary-encounter-Bethe (BEB) model of Kim and Rudd (Phys. Rev. A 50, 3954), a formula with no fitted constant, on the binding and kinetic energies of Hartree–Fock orbitals from PySCF 2.15.1. Those are in def2-TZVP. The level with the largest share (95%) of the orbital that ωB97X-D3(BJ)'s ion lacks is moved to ωB97M-V's vertical ionisation energy, as is any that lies above that, and the others keep Hartree–Fock's energies, which are often too deep. The rates depend strongly on those levels, so they're rougher than the peak. It's the total over all the ions that a collision gives, but leaves out excitation followed by autoionisation. Orbitals of like energies are listed together. Atoms beyond Ne have that basis uncontracted, and SBKJC core potentials, after Huo and Kim (Chem. Phys. Lett. 319, 576). Ionisation from those cores is left out.", "on_G₀W₀'s_levels": "The same sum, on ωB97X-D3(BJ)'s orbitals in that basis, with their binding energies from PySCF's G₀W₀ (density-fitted, by analytic continuation), and with no level moved. Each estimates a band of the photoelectron spectrum, without spin–orbit coupling, though beyond about 20 eV a real band often breaks up into satellites. Levels that DFT puts deeper than 40 eV only keep DFT's energies, and are marked so. A level's make-up is Löwdin's, in the free atoms' orbitals.", "dipole_and_polarisability": "ωB97M-V without its VV10 term, in PySCF, with all electrons in x2c-TZVPPall and diffuse functions. The polarisability is the electronic part alone, from the dipole in small static fields."}, "checks_against_measurements": ["On 13 measured peak cross sections of main-group molecules (etchants, CO2 and halides of Si, Ga, Ge and Sn), BEB on Hartree–Fock's levels is off by a mean of 1.54 Å² (20.6%), and it misses the limits that were set beforehand (20% in values, 50% in their differences, and 85% of those with the right sign). Its mean signed error is -9.8%, and its largest is 3.71 Å². Its differences between related molecules are 38% off, and 10 of the 11 that are clearly not zero have the right sign. On those 13, BEB on G₀W₀'s levels is off by 22.7%, and misses the limits too. On 7 more (alcohols, oxides of nitrogen and C2H2), which are too few to judge, the two are off by 12.5% and 20.6%, or 16.1% and 19.5% with a rough value for SiMe4.", "The rates, and the cross sections away from the peak, aren't checked.", "On 240 measured photoelectron bands up to 20 eV, of 50 small closed-shell molecules with no metal (matched in order), G₀W₀ is off by a mean of 0.24 eV (1.6%) and at most 1.0 eV, which passes the limit of 3% that was set beforehand. On 58 measured first bands of closed shells, many with heavy atoms, G₀W₀ is off by a mean of 0.15 eV (1.3%) and at most 0.5 eV, which passes the limit of 3% that was set beforehand. Radicals' aren't checked.", "On 16 measured polarisabilities (of hydrides, halides, three metallocenes and OsO4), ωB97M-V is off by a mean of 0.31 Å³ (3.6%), which passes the limit of 6% that was set beforehand, as do its trends. It had no case like this one, so this counts as unchecked."], "vertical_ionisation_energy_eV": {"ωB97M-V": 10.68, "PBE0-D3(BJ)": 10.46, "r²SCAN-D4": 10.32, "B2GP-PLYP-D3(BJ)": 10.73, "CCSD(T)": 10.83}, "Hartree–Fock_orbitals_[binding_eV,kinetic_eV,electrons]": [[11.2, 17.3, 2, "moved to the ionisation energy"], [11.6, 16.7, 2], [12.6, 16.6, 2], [12.7, 12.9, 2], [15.8, 10.1, 2], [27.9, 12.9, 2]], "BEB_cross_section_Å²": {"12 eV": 0.249, "15 eV": 1.59, "20 eV": 3.83, "30 eV": 6.36, "50 eV": 7.85, "70 eV": 7.82, "100 eV": 7.21, "200 eV": 5.28, "500 eV": 2.9, "1000 eV": 1.71}, "its_peak": {"eV": 58, "Å²": 7.92}, "BEB_rate_coefficient_for_Maxwellian_electrons_m³_per_s": {"kT = 2 eV": {"value": 2.1e-16, "with_the_methods'_highest_and_lowest_ionisation_energies": [2e-16, 2.4e-16]}, "kT = 3 eV": {"value": 1.9e-15, "with_the_methods'_highest_and_lowest_ionisation_energies": [1.9e-15, 2.1e-15]}, "kT = 5 eV": {"value": 1.3e-14, "with_the_methods'_highest_and_lowest_ionisation_energies": [1.3e-14, 1.4e-14]}, "kT = 10 eV": {"value": 6.4e-14, "with_the_methods'_highest_and_lowest_ionisation_energies": [6.3e-14, 6.6e-14]}}, "on_G₀W₀'s_levels": {"G₀W₀_levels_[binding_eV,kinetic_eV,electrons,make-up]": [[10.9, 17.4, 2, "70% Br 4p, 26% H 1s"], [11.3, 16.8, 2, "93% Br 4p"], [12.2, 16.0, 2, "56% Br 4p, 25% H 1s"], [12.3, 13.6, 2, "39% H 1s, 31% Br 4p"], [15.1, 10.1, 2, "38% Al 3s, 34% H 1s"], [24.0, 13.1, 2, "86% Br 4s"]], "BEB_cross_section_Å²": {"12 eV": 0.255, "15 eV": 1.72, "20 eV": 4.08, "30 eV": 6.74, "50 eV": 8.25, "70 eV": 8.19, "100 eV": 7.53, "200 eV": 5.49, "500 eV": 3.01, "1000 eV": 1.77}, "its_peak": {"eV": 57, "Å²": 8.31}, "BEB_rate_coefficient_for_Maxwellian_electrons_m³_per_s": {"kT = 2 eV": 2.3e-16, "kT = 3 eV": 2.1e-15, "kT = 5 eV": 1.4e-14, "kT = 10 eV": 6.8e-14}, "agreement": "Its first level, at 10.87 eV, is 2% above ωB97M-V's vertical ionisation energy without its spin–orbit shift. Its peak is 5% above that on Hartree–Fock's levels, and its rate at kT = 3 eV is 8% above theirs."}, "in_ωB97M-V": {"dipole_moment_D": 1.21, "mean_polarisability_Å³": 7.46}, "atoms_in_ωB97X-D3(BJ)_Å": "Al 0.000 0.000 0.000; H -0.288 -0.175 -1.535; H 1.068 0.983 0.602; Br -1.202 -1.243 1.440", "run_times": ["ωB97X-D3(BJ) relaxations of a neutral species, with its vibrations, and its single points in four functionals and with spin–orbit coupling, and its ions at that structure, its Hartree–Fock orbitals and its dipole in small fields, in PySCF (4 atoms): 64 s on 4 vCPUs (Intel Xeon).", "ωB97X-D3(BJ) single points of a neutral and its cation, with the neutral's Hartree–Fock orbitals and G0W0 levels, in PySCF (4 atoms): 21 s on 4 vCPUs (Intel Xeon)."]}